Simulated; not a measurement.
{"formula": "LiCo2Ge", "space_group": "Fm-3m", "property": "surface energy and work function", "of": {"face": "(1 1 1)", "terminations": ["Li, with Co at 0.80 Å beneath it as cut", "Co, with Ge at 0.81 Å beneath it as cut"]}, "method": {"name": "r²SCAN on a slab", "program": "dft"}, "notes": ["The cut breaks 29.8 Li–Co (2.41 to 2.42 Å), 22.4 Co–Co (2.77 Å), 22.4 Li–Ge (2.78 Å) and 14.9 Co–Ge (2.40 Å) bonds per nm², for the two new faces together.", "The slab's two sides differ, so its energy and stress are their means, and any pair of numbers is in the order of the terminations.", "The slab is bare and stoichiometric. A learned potential (PET-OMat) chose its cut and starting positions, from which r²SCAN relaxed it, with its middle held.", "The remaining notes are on the crystal's structure and ground state.", "r²SCAN puts the magnetic metals Cr, Fe and Co too low in energy beside many of their compounds, so one that has been made can seem unstable, most of all where that element is among its competing phases."], "caution": "Some of these results are doubtful; see the notes after them.", "values": {"mean_surface_energy_J_per_m2": null, "work_function_eV": null}, "structure": {"cell": {"a": 5.564}, "sites": [["Li", "4a", 0, 0, 0], ["Co", "8c", 0.25, 0.25, 0.25], ["Ge", "4b", 0.5, 0.5, 0.5]], "relaxed_in": "r²SCAN", "starting_structure": "a measured one from the Crystallography Open Database", "slab": {"atoms": 16, "thickness_A": 12.9, "surface_cell": {"a": 3.93, "b": 3.93, "gamma": 120.0}}}, "ground_state": {"method": "r²SCAN", "program": "dft", "energy_above_hull_meV_per_atom": 95, "magnetic_order": "antiferromagnetic"}, "notes_on_the_results": {"notes": ["Those differ slightly, which adds to the error of any difference between the runs, and can by itself fail a check.", "The slab, or the cell that it's set against, may not have kept the crystal's state of spins and orbitals. So its figures are unreliable, and none is given as a value.", "The remaining notes are on the crystal's structure and ground state.", "Its volume ends 6% smaller than in the measured structure from which it began, which is beyond the usual error.", "DFT often gives a metal weak moments that the real one lacks, so this one's may not be real."], "on_the_method": {"known_error": "None applies, since it gives no value."}}, "run_times": {"this_property": ["The learned potential PET-OMat, first guess at the structure, which DFT may not use (8 atoms): 12 s on 4 vCPUs (Intel Xeon).", "The learned potential PET-OMat, screening and relaxations of candidate slabs, 4 runs (at most 96 atoms): from 30 s (1 face) to 2.0 min (7 faces) on 16 vCPUs (AMD EPYC), summing to 3.6 min.", "r²SCAN relaxation in a fixed cell, 2 runs (spin-polarised, cell with vacuum): 1.9 min (48 atoms, 36 k-points, 5 steps) and 4.7 min (32 atoms, 50 k-points, 9 steps) on 16 vCPUs (Intel Xeon).", "r²SCAN single point, 8 runs (spin-polarised): from 22 s (8 atoms, 2,156 k-points) to 4.9 min (32 atoms, 98 k-points, cell with vacuum) on 16 vCPUs (Intel Xeon), summing to 15 min.", "r²SCAN relaxation in a fixed cell, 2 runs (spin-polarised, cell with vacuum, 4 steps): 81 s (16 atoms, 100 k-points) and 19 min (32 atoms, 60 k-points) on 16 vCPUs.", "Together these used 12 vCPU-hours.", "These runs were for 4 cuts of its faces together."]}}